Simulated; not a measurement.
{"formula": "K2LiNbS4", "space_group": "P-1", "property": "electric field gradients and quadrupole couplings", "method": {"name": "r²SCAN+rVV10", "program": "dft", "known_error": "In our tests on 74 crystals, 83 quadrupole couplings of various elements lay typically 10% from the measured ones, and within 25% four times in five, though small ones can be far off."}, "notes": ["The gradients are for atoms at rest. Vzz is the tensor's principal value of largest size. A coupling is the size of eQVzz/h, for the isotope's tabulated quadrupole moment Q (Stone, IAEA, INDC(NDS)-0833, 2021). A site's number counts its element's sites in the structure's order.", "The remaining notes are on the crystal's structure and ground state.", "The gap in r²SCAN+rVV10 is typically 20 to 30% too narrow, by our tests."], "caution": "Some of these results are doubtful; see the notes after them.", "values": {"sites": {"K1": {"Vzz_1e21_V_per_m2": 0.76, "asymmetry": 0.98, "isotope": "39K", "quadrupole_coupling_size_MHz": 1.1, "highest_NQR_line_MHz": 0.634}, "K2": {"Vzz_1e21_V_per_m2": -0.98, "asymmetry": 0.56, "isotope": "39K", "quadrupole_coupling_size_MHz": 1.43, "highest_NQR_line_MHz": 0.749}, "K3": {"Vzz_1e21_V_per_m2": -1.19, "asymmetry": 0.78, "isotope": "39K", "quadrupole_coupling_size_MHz": 1.74, "highest_NQR_line_MHz": 0.952}, "K4": {"Vzz_1e21_V_per_m2": -1.2, "asymmetry": 0.54, "isotope": "39K", "quadrupole_coupling_size_MHz": 1.75, "highest_NQR_line_MHz": 0.919}, "Li1": {"Vzz_1e21_V_per_m2": -0.034, "asymmetry": 0.19, "isotope": "7Li", "quadrupole_coupling_size_MHz": 0.033, "highest_NQR_line_MHz": 0.016}, "Li2": {"Vzz_1e21_V_per_m2": -0.06, "asymmetry": 0.7, "isotope": "7Li", "quadrupole_coupling_size_MHz": 0.058, "highest_NQR_line_MHz": 0.031}, "Nb1": {"Vzz_1e21_V_per_m2": 3.72, "asymmetry": 0.48, "Vzz_axis": "at 46° to its shortest bond (to S)", "isotope": "93Nb", "quadrupole_coupling_size_MHz": 28.7, "highest_NQR_line_MHz": 4.7}, "Nb2": {"Vzz_1e21_V_per_m2": 2.41, "asymmetry": 0.51, "Vzz_axis": "at 77° to its shortest bond (to S)", "isotope": "93Nb", "quadrupole_coupling_size_MHz": 18.6, "highest_NQR_line_MHz": 3.04}, "S1": {"Vzz_1e21_V_per_m2": -0.66, "asymmetry": 0.54, "isotope": "33S", "quadrupole_coupling_size_MHz": 1.11, "highest_NQR_line_MHz": 0.579}, "S2": {"Vzz_1e21_V_per_m2": 1.52, "asymmetry": 0.59, "isotope": "33S", "quadrupole_coupling_size_MHz": 2.56, "highest_NQR_line_MHz": 1.35}, "S3": {"Vzz_1e21_V_per_m2": 0.91, "asymmetry": 0.23, "isotope": "33S", "quadrupole_coupling_size_MHz": 1.53, "highest_NQR_line_MHz": 0.77}, "S4": {"Vzz_1e21_V_per_m2": 0.75, "asymmetry": 0.86, "isotope": "33S", "quadrupole_coupling_size_MHz": 1.26, "highest_NQR_line_MHz": 0.702}, "S5": {"Vzz_1e21_V_per_m2": -1.04, "asymmetry": 0.84, "isotope": "33S", "quadrupole_coupling_size_MHz": 1.75, "highest_NQR_line_MHz": 0.97}, "S6": {"Vzz_1e21_V_per_m2": -0.57, "asymmetry": 0.72, "isotope": "33S", "quadrupole_coupling_size_MHz": 0.949, "highest_NQR_line_MHz": 0.514}, "S7": {"Vzz_1e21_V_per_m2": -1.39, "asymmetry": 0.63, "isotope": "33S", "quadrupole_coupling_size_MHz": 2.34, "highest_NQR_line_MHz": 1.25}, "S8": {"Vzz_1e21_V_per_m2": -0.87, "asymmetry": 0.79, "isotope": "33S", "quadrupole_coupling_size_MHz": 1.46, "highest_NQR_line_MHz": 0.802}}}, "structure": {"cell": {"a": 6.882, "b": 11.035, "c": 11.601, "alpha": 72.39, "beta": 88.27, "gamma": 82.88}, "sites": [["K", "2i", 0.1691, 0.0937, 0.2626], ["K", "2i", 0.2523, 0.6376, 0.7187], ["K", "2i", 0.2505, 0.1579, 0.8611], ["K", "2i", 0.2576, 0.6512, 0.3474], ["Li", "2i", 0.2593, 0.4707, 0.065], ["Li", "2i", 0.334, 0.9903, 0.5898], ["Nb", "2i", 0.2688, 0.2807, 0.4887], ["Nb", "2i", 0.2835, 0.7724, 0.9903], ["S", "2i", 0.02, 0.6709, 0.978], ["S", "2i", 0.041, 0.1428, 0.5425], ["S", "2i", 0.2214, 0.9023, 0.1085], ["S", "2i", 0.2396, 0.3837, 0.2876], ["S", "2i", 0.2464, 0.4145, 0.6039], ["S", "2i", 0.3629, 0.8865, 0.8], ["S", "2i", 0.4379, 0.8479, 0.4699], ["S", "2i", 0.4711, 0.3831, 0.9211]], "relaxed_in": "r²SCAN+rVV10", "starting_structure": "a guess, made by putting other elements into another crystal's structure, and relaxing or resizing it with learned potentials"}, "ground_state": {"method": "r²SCAN+rVV10", "program": "dft", "energy_above_hull_meV_per_atom": 3, "magnetic_order": "none"}, "notes_on_the_results": {"notes": ["By Löwdin's projections, Nb1's d orbitals hold 3.90 electrons, and dxy + dx²−y² − (dxz + dyz)/2 − dz² is +0.07, with z along the axis of Vzz; Nb2's d orbitals hold 3.89 electrons, and dxy + dx²−y² − (dxz + dyz)/2 − dz² is +0.04, with z along the axis of Vzz. These counts move charge from anions to cations, so they compare only between sites with like neighbours, and to about 0.03 electron. A positive imbalance makes Vzz more positive, but uneven p orbitals, which aren't counted, often outweigh it.", "Where the asymmetry is near 1, Vzz's sign and axis say little."]}, "run_times": {"this_property": ["r²SCAN+rVV10 single point with electric field gradients (32 atoms, 54 k-points): 24 s on 16 vCPUs (Intel Xeon).", "r²SCAN+rVV10 single point (32 atoms, 54 k-points): 36 s on 16 vCPUs (Intel Xeon).", "Together these used 16 vCPU-minutes."]}}